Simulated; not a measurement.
{"material": "amorphous BTaO₄ on GaN", "family": "amorphous insulators on GaN and silicon carbide", "design": {"channel": "GaN", "host": "Ta", "guest": "B", "share": 0.5, "nitrogen": 0}, "what": "one cell of amorphous BTaO₄", "formula": "Ta18B18O72", "method": "Quenched from the melt with the learned potential PET-MAD, which also gave the vibrations, and relaxed with its cell in r²SCAN (our DFT code). The gap with vibrations is from one snapshot, so its difference from the gap at rest is noisy. A gap is at Γ. It passes over one filled level for every 20 anions, and up to as many empty ones that are spread over fewer than ten atoms. The optical permittivity is from r²SCAN in VASP.", "check_against_measurements": {"summary": "Barriers for holes were compared with 18 photoemission values from three groups, mostly of simple oxides on GaN. A change of insulator within one group's values was 0.63 eV off, against 1.03 eV for predicting no change, but among the metal oxides alone it was hardly better than predicting no change. Barriers for electrons failed the same check (1.6 eV off, no better than no change), and oxynitrides, the interface's own dipole and the other properties are unchecked.", "properties": {"barrier for holes": {"bar": "missed, with an error in a change of 0.63 eV, where 0.5 was allowed and predicting no change gives 1.03", "least_change_taken_as_resolved": "0.65 eV"}}, "failed": {"barrier for electrons": "an error in a change of 1.63 eV, against a bar of 0.50 and 1.60 for predicting no change"}}, "known_limit": "Against 12 measured cases on GaN and SiC, ten of this method's conduction edges were within about 0.8 eV, as often high as low. MgO's was about 3 eV too low, and that of an oxide of Al and Ti 1.5 eV too high. So a change in the barrier for electrons between insulators was no better than predicting none.", "caveats": ["By our own rule, a cell is partly crystallised if its cations' strongest Bragg peak is over half a perfect crystal's. Glassy ones have 0.15 to 0.4 of it, and some lie between.", "The hybrid's gaps of these glasses can miss those of real films by about 2 eV either way. Silica's is 9.9 eV against a measured 8.9 (Afanas'ev and Stesmans, 2000), and MgO's barriers on GaN are 2.3 eV for holes and 0.1 for electrons, against a measured 1.2 and 2.8 (Supardan and colleagues, 2019)."], "quench_ps": 14.1, "partly_crystallised": false, "density_g_cm3": 4.94, "optical_permittivity_zz": 3.191, "gap_ev": {"r2scan": 4.231, "hse06": 5.325, "dielectric_dependent_pbe0": 6.7, "dielectric_dependent_pbe0_with_vibrations": 6.425}, "cations": {"B": {"anions_around": 3.0, "median_bond_angstrom": 1.365}, "Ta": {"anions_around": 5.611, "median_bond_angstrom": 1.941}}, "largest_force_left_ev_angstrom": 0.053, "structure_from_learned_potential": {"lattice_angstrom": [[11.674, 0.0, 0.0], [0.0, 11.674, 0.0], [0.0, 0.0, 11.674]], "sites_fractional": [["Ta", 0.716, 0.8545, 0.4807], ["B", 0.1568, 0.637, 0.5157], ["Ta", 0.0807, 0.3172, 0.9209], ["O", 0.8132, 0.3201, 0.344], ["B", 0.682, 0.0278, 0.2829], ["O", 0.3186, 0.6934, 0.0392], ["B", 0.2603, 0.1156, 0.9835], ["O", 0.2892, 0.086, 0.5523], ["O", 0.5139, 0.2513, 0.7536], ["O", 0.3799, 0.4139, 0.3932], ["O", 0.5484, 0.2043, 0.0184], ["Ta", 0.5684, 0.8916, 0.936], ["O", 0.5574, 0.5876, 0.5952], ["O", 0.225, 0.7755, 0.828], ["O", 0.5624, 0.7413, 0.0051], ["O", 0.0502, 0.6101, 0.8081], ["O", 0.9625, 0.2333, 0.0296], ["O", 0.1115, 0.7982, 0.0224], ["B", 0.3644, 0.4641, 0.9234], ["Ta", 0.2188, 0.3973, 0.4243], ["B", 0.2389, 0.1217, 0.4521], ["B", 0.4776, 0.1135, 0.0364], ["O", 0.9369, 0.4111, 0.1867], ["O", 0.6259, 0.2385, 0.4289], ["Ta", 0.8669, 0.1724, 0.7307], ["O", 0.4542, 0.7835, 0.2155], ["O", 0.9404, 0.6107, 0.3221], ["B", 0.4714, 0.3545, 0.7858], ["Ta", 0.2283, 0.524, 0.1333], ["O", 0.0481, 0.3861, 0.4166], ["O", 0.1557, 0.3754, 0.7841], ["O", 0.3262, 0.8892, 0.3339], ["O", 0.7882, 0.5584, 0.0857], ["O", 0.8654, 0.8426, 0.3998], ["O", 0.901, 0.8352, 0.8034], ["Ta", 0.7449, 0.3345, 0.4947], ["O", 0.3741, 0.4874, 0.0376], ["Ta", 0.9932, 0.7584, 0.3614], ["O", 0.9489, 0.4317, 0.926], ["Ta", 0.8521, 0.4133, 0.0502], ["Ta", 0.8426, 0.8977, 0.1124], ["O", 0.2201, 0.3941, 0.5921], ["O", 0.1536, 0.4375, 0.0167], ["O", 0.7914, 0.6102, 0.8056], ["O", 0.5659, 0.5465, 0.1621], ["Ta", 0.4954, 0.4671, 0.2904], ["Ta", 0.4641, 0.6626, 0.108], ["O", 0.1219, 0.6483, 0.1621], ["O", 0.7803, 0.0624, 0.8277], ["O", 0.4049, 0.0839, 0.7145], ["O", 0.5268, 0.0063, 0.0495], ["Ta", 0.2647, 0.8549, 0.9788], ["O", 0.3153, 0.5432, 0.8497], ["O", 0.6487, 0.8674, 0.7984], ["O", 0.1271, 0.8549, 0.3541], ["O", 0.8963, 0.0297, 0.6572], ["O", 0.8027, 0.7955, 0.6076], ["O", 0.6164, 0.7292, 0.4637], ["O", 0.6311, 0.1296, 0.2557], ["O", 0.9979, 0.2196, 0.8033], ["O", 0.7773, 0.9907, 0.2213], ["B", 0.2109, 0.331, 0.6891], ["O", 0.1968, 0.0407, 0.3799], ["O", 0.406, 0.3633, 0.8823], ["B", 0.2166, 0.9284, 0.3571], ["Ta", 0.6862, 0.1846, 0.9295], ["B", 0.5641, 0.4784, 0.6395], ["O", 0.554, 0.3193, 0.2579], ["O", 0.6815, 0.9678, 0.5886], ["O", 0.2258, 0.0094, 0.9479], ["O", 0.9528, 0.0206, 0.0643], ["O", 0.7234, 0.3333, 0.012], ["O", 0.216, 0.6463, 0.619], ["B", 0.3186, 0.1357, 0.653], ["Ta", 0.7842, 0.9193, 0.7166], ["B", 0.9092, 0.1278, 0.0437], ["O", 0.5651, 0.0778, 0.8418], ["O", 0.1889, 0.2068, 0.964], ["O", 0.7316, 0.9039, 0.0048], ["O", 0.3068, 0.8971, 0.1329], ["O", 0.587, 0.5392, 0.3999], ["O", 0.1988, 0.4232, 0.2488], ["O", 0.1966, 0.5644, 0.4366], ["O", 0.2624, 0.2261, 0.7017], ["O", 0.7901, 0.1297, 0.0379], ["O", 0.2292, 0.2337, 0.4238], ["B", 0.4919, 0.1357, 0.7718], ["B", 0.5886, 0.6186, 0.4884], ["B", 0.3628, 0.8584, 0.2281], ["Ta", 0.2039, 0.6319, 0.7762], ["O", 0.7507, 0.2677, 0.8042], ["O", 0.0598, 0.7009, 0.5007], ["O", 0.8833, 0.7203, 0.0145], ["O", 0.7734, 0.7491, 0.1746], ["O", 0.6352, 0.3995, 0.5957], ["O", 0.8254, 0.4781, 0.4808], ["B", 0.8089, 0.6719, 0.0974], ["B", 0.0771, 0.7507, 0.1218], ["O", 0.3663, 0.5674, 0.2312], ["O", 0.4942, 0.4541, 0.7292], ["B", 0.6041, 0.2267, 0.3148], ["O", 0.9931, 0.8048, 0.1884], ["Ta", 0.9218, 0.4462, 0.3483], ["Ta", 0.9089, 0.6854, 0.8543], ["O", 0.3619, 0.1331, 0.0374], ["O", 0.412, 0.8709, 0.9023], ["O", 0.8418, 0.249, 0.5874], ["O", 0.6492, 0.9551, 0.366]]}, "structure_after_r2scan": {"lattice_angstrom": [[11.881, 0.021, -0.196], [0.021, 10.794, -0.624], [-0.196, -0.624, 12.105]], "sites_fractional": [["Ta", 0.7362, 0.8991, 0.5103], ["B", 0.1435, 0.6707, 0.5431], ["Ta", 0.0755, 0.3031, 0.9088], ["O", 0.8301, 0.2868, 0.359], ["B", 0.6976, 0.0452, 0.3009], ["O", 0.3014, 0.6794, 0.0786], ["B", 0.2678, 0.1002, 0.9385], ["O", 0.2957, 0.0732, 0.5128], ["O", 0.4892, 0.2876, 0.689], ["O", 0.38, 0.4519, 0.4144], ["O", 0.5575, 0.1983, 0.0247], ["Ta", 0.5642, 0.834, 0.935], ["O", 0.5934, 0.64, 0.6051], ["O", 0.1889, 0.7081, 0.8717], ["O", 0.5792, 0.6731, 0.9972], ["O", 0.0194, 0.568, 0.78], ["O", 0.9845, 0.2175, 0.0136], ["O", 0.1167, 0.8212, 0.0627], ["B", 0.3855, 0.461, 0.9099], ["Ta", 0.2212, 0.4222, 0.4158], ["B", 0.2506, 0.1235, 0.4215], ["B", 0.4743, 0.1134, 0.9982], ["O", 0.9366, 0.3712, 0.1951], ["O", 0.6206, 0.2745, 0.4222], ["Ta", 0.8386, 0.1583, 0.7205], ["O", 0.4743, 0.7908, 0.1853], ["O", 0.9513, 0.6068, 0.3312], ["B", 0.4988, 0.3949, 0.7583], ["Ta", 0.2293, 0.5301, 0.1325], ["O", 0.0564, 0.3837, 0.421], ["O", 0.1438, 0.3729, 0.7791], ["O", 0.3242, 0.8578, 0.3011], ["O", 0.7948, 0.5259, 0.1315], ["O", 0.8737, 0.8665, 0.4288], ["O", 0.8844, 0.7876, 0.8469], ["Ta", 0.7565, 0.3382, 0.4986], ["O", 0.3817, 0.4796, 0.0251], ["Ta", 0.9939, 0.7703, 0.3741], ["O", 0.9434, 0.4474, 0.9541], ["Ta", 0.8527, 0.3757, 0.0578], ["Ta", 0.83, 0.8824, 0.1195], ["O", 0.2102, 0.4271, 0.6145], ["O", 0.157, 0.4226, 0.0171], ["O", 0.7754, 0.5569, 0.8099], ["O", 0.5724, 0.5422, 0.1859], ["Ta", 0.49, 0.4811, 0.3093], ["Ta", 0.4755, 0.6311, 0.1013], ["O", 0.1091, 0.6438, 0.1633], ["O", 0.7666, 0.0618, 0.8554], ["O", 0.396, 0.0956, 0.6836], ["O", 0.5073, 0.9914, 0.9838], ["Ta", 0.2623, 0.8247, 0.9851], ["O", 0.312, 0.51, 0.8386], ["O", 0.641, 0.844, 0.8061], ["O", 0.1368, 0.8474, 0.3573], ["O", 0.9153, 0.9972, 0.7235], ["O", 0.7956, 0.7947, 0.6231], ["O", 0.6194, 0.7835, 0.4746], ["O", 0.623, 0.1264, 0.2594], ["O", 0.9628, 0.2397, 0.7976], ["O", 0.7808, 0.9952, 0.2335], ["B", 0.1961, 0.3327, 0.6781], ["O", 0.2145, 0.0431, 0.334], ["O", 0.4741, 0.392, 0.8684], ["B", 0.2251, 0.9159, 0.3311], ["Ta", 0.6708, 0.2011, 0.9149], ["B", 0.5971, 0.5249, 0.6438], ["O", 0.5201, 0.3132, 0.2603], ["O", 0.7223, 0.0198, 0.6325], ["O", 0.2438, 0.9778, 0.9223], ["O", 0.9209, 0.0098, 0.0553], ["O", 0.7124, 0.3661, 0.9755], ["O", 0.1851, 0.6757, 0.6501], ["B", 0.3086, 0.1305, 0.6177], ["Ta", 0.7992, 0.8894, 0.7618], ["B", 0.9048, 0.129, 0.0387], ["O", 0.5464, 0.1398, 0.8133], ["O", 0.1849, 0.1818, 0.9077], ["O", 0.7056, 0.8822, 0.0257], ["O", 0.3309, 0.9189, 0.1185], ["O", 0.5866, 0.5712, 0.4132], ["O", 0.2013, 0.4388, 0.2594], ["O", 0.1912, 0.5944, 0.4613], ["O", 0.2298, 0.2137, 0.6606], ["O", 0.8013, 0.1902, 0.0508], ["O", 0.2462, 0.2478, 0.4169], ["B", 0.4789, 0.1734, 0.7306], ["B", 0.6007, 0.6645, 0.4992], ["B", 0.3759, 0.8598, 0.2025], ["Ta", 0.178, 0.5713, 0.764], ["O", 0.7252, 0.2641, 0.7787], ["O", 0.0516, 0.7395, 0.5174], ["O", 0.8633, 0.6898, 0.0341], ["O", 0.7685, 0.7426, 0.1954], ["O", 0.6661, 0.4329, 0.6028], ["O", 0.8337, 0.4868, 0.4753], ["B", 0.8044, 0.648, 0.1232], ["B", 0.071, 0.7617, 0.1407], ["O", 0.3726, 0.5603, 0.2288], ["O", 0.5246, 0.5066, 0.7247], ["B", 0.5885, 0.2351, 0.315], ["O", 0.982, 0.8132, 0.2038], ["Ta", 0.928, 0.4278, 0.35], ["Ta", 0.8971, 0.6134, 0.8761], ["O", 0.3651, 0.1525, 0.9832], ["O", 0.4075, 0.7835, 0.9172], ["O", 0.8413, 0.2308, 0.5832], ["O", 0.6903, 0.0108, 0.404]]}, "run_times": ["r²SCAN and HSE06 on the channel's crystal in our DFT code (4 atoms): 11 s on 16 vCPUs (Intel Xeon).", "melt, quench and vibrations of the glass with PET-MAD, 6 runs (108 atoms): 2,777 to 2,928 s each on 4 vCPUs (AMD EPYC).", "r²SCAN relaxation of the glass in our DFT code, 6 runs (108 atoms): 196 to 463 s each on 16 vCPUs (AMD EPYC).", "levels of the glass in our DFT code, once with HSE06 and twice with dielectric-dependent PBE0, 6 runs (108 atoms): 207 to 938 s each on 16 vCPUs (AMD EPYC).", "melt and quench of the insulator on the channel with PET-MAD, 10 runs (291 atoms): 809 to 2,109 s each on 16 vCPUs (AMD EPYC, Intel Xeon).", "r²SCAN relaxation of the stack in our DFT code, 10 runs (381 atoms): 459 to 954 s each on 16 vCPUs (AMD EPYC, Intel Xeon)."]}